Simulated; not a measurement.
{"subject": "A step of wet etching: the Si–Si bond of Si(OH)–Si under the dimer of a nine-atom cage cut from Si(100) and capped with H, attacked in water by HF₂⁻, with 3 further water molecules", "context": "The cluster is a free molecule that stands for one site of silicon, with no lattice to hold it. The etchant is met in buffered and dilute HF. Clusters and etchants are crossed systematically, so this needn't be a workable etch, and one step's rate isn't a film's etch rate.", "cluster_smiles": "O[Si:1]12[SiH2][SiH]3[SiH2][SiH]1[SiH2][SiH]([SiH2]3)[SiH2:2]2", "etchant_smiles": "[F-:3].F", "numbered_atoms": "1 is the centre, 2 leaves it, and 3 or an atom like it attacks. Protons on N, O, S and halogens are free to move, so the names are of the starting forms.", "total_charge": -1, "method": {"search": "A learned potential (OrbMol-v2), with a correction for the solvent that we fitted to DFT, searched at random for the complexes, intermediates and saddles, with protons passing directly or by way of the other molecules. It kept only paths on which the named etchant breaks the named bond, though a water may bind the centre too, and which leave the cluster's other bonds whole. So an attack by another of the molecules, on another bond or on a capping group may be faster. Most of that search ran on a quicker network that we taught to copy the potential, which then refined the lowest. All structures are closed shells, so no path by way of radicals, or of the solid's own electrons and holes, was searched.", "structures_and_vibrations": "B3LYP-D4 in PySCF, in a C-PCM continuum of water with SMD's radii (but at least 2 Å for metals), then converged the lowest candidates, followed each saddle downhill to both its ends by relaxations in short steps, and gave the vibrations, by differences of its forces. Its basis is def2-SVP on H to F, and def2-TZVP on heavier atoms without the main groups' f functions, with diffuse functions on N, chalcogens and halogens. Every structure, vibration and energy here is from DFT or beyond. ", "energies": "Final energies are single points by PySCF, in the def2-TZVPD basis with density fitting, in SMD's continuum of water at 25 °C, with SMD18's radii for Br and I and at least 2 Å for each metal. Elements past Kr have def2's scalar-relativistic core potentials, and there is no other relativity, no spin–orbit coupling and no counterpoise correction. The second continuum is C-PCM, with 1.2 times the van der Waals radii (1.32 Å for H, and at least 2.4 Å for metals) and no surface tensions. The values in a vacuum are on the same structures. There most ions with two or more negative charges don't bind their last electrons, which only the basis holds in. CCSD(T) is a composite estimate of its basis limit in a vacuum, with ωB97M-V's solvation energy added: Hartree–Fock in quadruple zeta, MP2's correlation extrapolated from triple and quadruple zeta (both by PySCF), and Psi4's DLPNO-CCSD(T) less its local MP2 in triple zeta, with its normal cut-offs, but for a tight one on pairs and looser ones on triples. The bases are jun-cc-pV(n+d)Z for H, B to F and Al to Cl, cc-pwCVnZ for the d block, and aug-cc-pwCVnZ less its highest diffuse shell for the heavier p block, with core potentials from Cu on. The d block's outer cores and the heavier p block's d shells are correlated, and other cores are frozen. On 14 small reactions of ours, the local approximation was 0.014 eV (0.6% of their mean size) from canonical CCSD(T) on average, and at most 0.04 eV (3%), and bound every complex a little too weakly.", "charges_and_bond_orders": "Charges, Wiberg's bond orders (both in intrinsic atomic orbitals) and frontier levels are ωB97M-V's in SMD. Atoms are numbered by their lines in that point's own structure, and angles are in degrees.", "free_energies": "A free energy adds to each method's energy the zero-point and thermal terms of a rigid rotor and harmonic oscillator, with Grimme's free-rotor entropy for soft modes, at 1 mol/L. Each state is the lowest arrangement that was found for it, with no symmetry number or entropy of conformers, so values are for one bond. Changes of conformer and of hydrogen bonds, the moves of protons away from an intermediate's centre or within the reactants' and products' complexes, and a metal's uptake of water are all taken to be fast.", "barriers_and_rates": "The barrier is the largest rise in free energy along the path, from the separate reactants, their complex, or any intermediate that is reached before that rise's top. B3LYP-D4, with estimated thermal terms, judges which minima off the path are so reached. But where such a minimum seemed deep enough to raise the barrier, and its way in lay within about 30 kJ/mol of that top, ωB97M-V at 25 °C settles it for all methods. Every method's barrier is along the path that is lowest by ωB97M-V, which needn't be its own lowest. Rates are Eyring's, with no tunnelling or recrossing. The continuum is that of pure water at 25 °C at every temperature, which is a rough stand-in for a hot or concentrated bath, and its own entropy is counted in the energy. Bringing molecules together costs a gas's entropy here, so a barrier from the separate reactants probably grows too fast with temperature, by roughly 15 kJ/mol in 100 K, and these rates give no reliable activation energy."}, "known_errors": "These calculations missed their check against measurements, in every method. On 31 measured rates of molecules in water, ωB97M-V's barriers are 13 kJ/mol (17%) off on average, which is over a hundredfold in rate. It orders 49 of 53 clearly different pairs of molecules' rates rightly, but its differences are about as far off as the measured ones are large. Against 19 etch rates of Si, Ge and their compounds, each taken as one site's barrier, it's 27 kJ/mol (30%) off, and orders only 16 of 21 clear pairs rightly, so it doesn't predict selectivities. Its 22 activation energies are 30 kJ/mol (51%) too low on average. No molecule tested an oxidation, fluoride's attack on Si, or any bond of Si or Ge but Si–O, and nothing tested HfO₂, ZrO₂, a low-k film or any III–V compound but AlN. For Si–Si and Si–H bonds, ωB97M-V's barriers are 4 kJ/mol (5%) off on average against five etch rates of silicon, in baths with no oxidant. In our own tests, three new searches in place of the one, with an earlier and less thorough way of following them up, moved 102 barriers by 4 kJ/mol (6%) on average, 13 of them by over 10, and by at most 26. Converging and vibrating the structures again in a triple-zeta basis on every atom moved 21 smaller cases' barriers by 1.2 kJ/mol (1.4%) on average, and by at most 4. The forces leave out the grid's response. Adding it, on a finer grid, moved 34 structures' free energies by 0.3 kJ/mol on average (0.4% of a typical barrier), and by at most 3.", "separate_reactants": {"about": "The zero of every level is the cluster alone at 1 mol/L, and the etchant together with its waters at 1 mol/L, each in the continuum. The etchant's waters are arranged as in a further search, for forms with fewer hydrogen bonds, whose softer vibrations lower the free energy. ", "cluster": {"centre": "Si2", "centre's_charge": 0.56, "centre's_neighbours": [{"atoms": "Si2–Si10", "group": "SiH₂(Si), which leaves", "length_ang": 2.359, "bond_order": 0.94, "charge": 0.19}, {"atoms": "Si2–O1", "group": "OH", "length_ang": 1.675, "bond_order": 0.75, "charge": -0.89, "hydrogen_bonds_accepted": 0, "angle_from_the_leaving_atom": 116}, {"atoms": "Si2–Si3", "group": "SiH₂(Si)", "length_ang": 2.351, "bond_order": 0.97, "charge": 0.21, "angle_from_the_leaving_atom": 105}, {"atoms": "Si2–Si8", "group": "SiH(Si)(Si)", "length_ang": 2.385, "bond_order": 0.92, "charge": -0.01, "angle_from_the_leaving_atom": 104}], "highest_filled_eV": -8.771, "lowest_empty_eV": 0.024}, "etchant_with_its_waters": {"molecules": "HF₂⁻ + 3 H₂O", "highest_filled_eV": -11.33, "imaginary_modes_counted_as_real_per_cm": ["52i"]}}, "mechanism": "associative: the centre takes a new group, and the bond breaks afterwards", "lowest_path_found": [{"point": "the reactants' complex", "molecules": "Si₉H₁₄O + HF₂⁻ + 3 H₂O", "free_energy_at_25_C_kJ_per_mol": {"ωB97M-V": 32.7, "PBE0-D3(BJ)": 27.3, "r²SCAN-D4": 20.7, "LC-ωPBE-D3(BJ)": 35.9, "ωB97M-V in C-PCM": 25.9}, "energy_without_thermal_terms_by_ωB97M-V_kJ_per_mol": -41.6, "centre": "Si2", "centre's_charge": 0.56, "centre's_neighbours": [{"atoms": "Si2–Si10", "group": "SiH₂(Si), which leaves", "length_ang": 2.357, "bond_order": 0.96, "charge": 0.19}, {"atoms": "Si2–O1", "group": "OH", "length_ang": 1.664, "bond_order": 0.77, "charge": -0.89, "hydrogen_bonds_accepted": 1, "angle_from_the_leaving_atom": 112}, {"atoms": "Si2–Si3", "group": "SiH₂(Si)", "length_ang": 2.359, "bond_order": 0.95, "charge": 0.19, "angle_from_the_leaving_atom": 105}, {"atoms": "Si2–Si6", "group": "SiH(Si)(Si)", "length_ang": 2.385, "bond_order": 0.92, "charge": 0.0, "angle_from_the_leaving_atom": 105}]}, {"point": "saddle 1", "what": "Between the two ends of its descents, Si2–F12 forms, H30 moves from F12 to O15 and H35 moves from O15 to F11.", "unstable_mode_per_cm": "130i", "that_mode_mostly_changes": ["Si2–F12", "O15–H35", "F11–H35", "F12–H30"], "free_energy_at_25_C_kJ_per_mol": {"ωB97M-V": 57.8, "PBE0-D3(BJ)": 60.4, "r²SCAN-D4": 47.3, "LC-ωPBE-D3(BJ)": 67.1, "ωB97M-V in C-PCM": 52.6}, "energy_without_thermal_terms_by_ωB97M-V_kJ_per_mol": -18.2, "centre": "Si2", "centre's_charge": 0.69, "centre's_neighbours": [{"atoms": "Si2–Si10", "group": "SiH₂(Si), which leaves", "length_ang": 2.356, "bond_order": 0.93, "charge": 0.18}, {"atoms": "Si2–O1", "group": "OH", "length_ang": 1.683, "bond_order": 0.73, "charge": -0.88, "hydrogen_bonds_accepted": 1, "angle_from_the_leaving_atom": 123}, {"atoms": "Si2–Si3", "group": "SiH₂(Si)", "length_ang": 2.414, "bond_order": 0.86, "charge": 0.1, "angle_from_the_leaving_atom": 97}, {"atoms": "Si2–Si6", "group": "SiH(Si)(Si)", "length_ang": 2.368, "bond_order": 0.92, "charge": 0.03, "angle_from_the_leaving_atom": 109}, {"atoms": "Si2–F12", "group": "F", "length_ang": 2.163, "bond_order": 0.18, "charge": -0.68, "hydrogen_bonds_accepted": 1, "angle_from_the_leaving_atom": 82}], "other_changing_bonds": [{"atoms": "F11–H35", "length_ang": 1.154, "bond_order": 0.4}, {"atoms": "F12–H30", "length_ang": 1.47, "bond_order": 0.18}, {"atoms": "O15–H30", "length_ang": 1.025, "bond_order": 0.66}, {"atoms": "O15–H35", "length_ang": 1.195, "bond_order": 0.43}]}, {"point": "intermediate 1", "what": "an adduct", "molecules": "Si₉H₁₄OF⁻ + HF + 3 H₂O", "free_energy_at_25_C_kJ_per_mol": {"ωB97M-V": 42.0, "PBE0-D3(BJ)": 44.8, "r²SCAN-D4": 37.5, "LC-ωPBE-D3(BJ)": 53.8, "ωB97M-V in C-PCM": 37.3}, "energy_without_thermal_terms_by_ωB97M-V_kJ_per_mol": -35.4, "centre": "Si2", "centre's_charge": 0.79, "centre's_neighbours": [{"atoms": "Si2–Si10", "group": "SiH₂(Si), which leaves", "length_ang": 2.465, "bond_order": 0.79, "charge": 0.06}, {"atoms": "Si2–O1", "group": "OH", "length_ang": 1.714, "bond_order": 0.67, "charge": -0.86, "hydrogen_bonds_accepted": 1, "angle_from_the_leaving_atom": 90}, {"atoms": "Si2–Si3", "group": "SiH₂(Si)", "length_ang": 2.365, "bond_order": 0.91, "charge": 0.17, "angle_from_the_leaving_atom": 93}, {"atoms": "Si2–Si6", "group": "SiH(Si)(Si)", "length_ang": 2.389, "bond_order": 0.89, "charge": -0.03, "angle_from_the_leaving_atom": 96}, {"atoms": "Si2–F12", "group": "F", "length_ang": 1.862, "bond_order": 0.33, "charge": -0.65, "hydrogen_bonds_accepted": 1, "angle_from_the_leaving_atom": 176}]}, {"point": "saddle 2", "what": "Between the two ends of its descents, Si2–Si10 breaks.", "unstable_mode_per_cm": "81i", "that_mode_mostly_changes": ["Si2–Si10"], "free_energy_at_25_C_kJ_per_mol": {"ωB97M-V": 65.4, "PBE0-D3(BJ)": 69.3, "r²SCAN-D4": 63.2, "LC-ωPBE-D3(BJ)": 91.3, "ωB97M-V in C-PCM": 60.5}, "energy_without_thermal_terms_by_ωB97M-V_kJ_per_mol": -7.2, "centre": "Si2", "centre's_charge": 1.1, "centre's_neighbours": [{"atoms": "Si2–Si10", "group": "SiH₂(Si), which leaves", "length_ang": 3.436, "bond_order": 0.16, "charge": -0.31}, {"atoms": "Si2–O1", "group": "OH", "length_ang": 1.673, "bond_order": 0.71, "charge": -0.86, "hydrogen_bonds_accepted": 1, "angle_from_the_leaving_atom": 73}, {"atoms": "Si2–Si3", "group": "SiH₂(Si)", "length_ang": 2.36, "bond_order": 0.93, "charge": 0.17, "angle_from_the_leaving_atom": 78}, {"atoms": "Si2–Si6", "group": "SiH(Si)(Si)", "length_ang": 2.367, "bond_order": 0.91, "charge": -0.04, "angle_from_the_leaving_atom": 88}, {"atoms": "Si2–F12", "group": "F", "length_ang": 1.658, "bond_order": 0.57, "charge": -0.61, "hydrogen_bonds_accepted": 0, "angle_from_the_leaving_atom": 169}], "other_imaginary_modes_counted_as_real_per_cm": ["12i"]}, {"point": "intermediate 2", "what": "an intermediate with the bond broken and a new group on the centre", "molecules": "Si₉H₁₄OF⁻ + HF + 3 H₂O", "free_energy_at_25_C_kJ_per_mol": {"ωB97M-V": 58.5, "PBE0-D3(BJ)": 62.9, "r²SCAN-D4": 52.4, "LC-ωPBE-D3(BJ)": 84.6, "ωB97M-V in C-PCM": 51.8}, "energy_without_thermal_terms_by_ωB97M-V_kJ_per_mol": -10.8, "centre": "Si2", "centre's_charge": 1.16, "centre's_neighbours": [{"atoms": "Si2–Si10", "group": "SiH₂(Si), which leaves", "length_ang": 3.957, "bond_order": 0, "charge": -0.3}, {"atoms": "Si2–O1", "group": "OH", "length_ang": 1.654, "bond_order": 0.75, "charge": -0.89, "hydrogen_bonds_accepted": 1, "angle_from_the_leaving_atom": 52}, {"atoms": "Si2–Si3", "group": "SiH₂(Si)", "length_ang": 2.374, "bond_order": 0.92, "charge": 0.15, "angle_from_the_leaving_atom": 80}, {"atoms": "Si2–Si6", "group": "SiH(Si)(Si)", "length_ang": 2.363, "bond_order": 0.91, "charge": -0.06, "angle_from_the_leaving_atom": 92}, {"atoms": "Si2–F12", "group": "F", "length_ang": 1.639, "bond_order": 0.61, "charge": -0.59, "hydrogen_bonds_accepted": 0, "angle_from_the_leaving_atom": 154}]}, {"point": "saddle 3", "what": "Between the two ends of its descents, H16 moves from O13 to O1, H30 moves from O1 to Si10 and H32 moves from F11 to O13.", "unstable_mode_per_cm": "989i", "that_mode_mostly_changes": ["O1–H30", "Si10–H30"], "free_energy_at_25_C_kJ_per_mol": {"ωB97M-V": 66.6, "PBE0-D3(BJ)": 64.0, "r²SCAN-D4": 46.7, "LC-ωPBE-D3(BJ)": 85.3, "ωB97M-V in C-PCM": 61.2}, "energy_without_thermal_terms_by_ωB97M-V_kJ_per_mol": 7.6, "centre": "Si2", "centre's_charge": 1.17, "centre's_neighbours": [{"atoms": "Si2–Si10", "group": "SiH₂(Si), which leaves", "length_ang": 3.916, "bond_order": 0, "charge": -0.11}, {"atoms": "Si2–O1", "group": "OH", "length_ang": 1.625, "bond_order": 0.83, "charge": -0.96, "hydrogen_bonds_accepted": 1, "angle_from_the_leaving_atom": 48}, {"atoms": "Si2–Si3", "group": "SiH₂(Si)", "length_ang": 2.379, "bond_order": 0.9, "charge": 0.13, "angle_from_the_leaving_atom": 82}, {"atoms": "Si2–Si6", "group": "SiH(Si)(Si)", "length_ang": 2.371, "bond_order": 0.89, "charge": -0.07, "angle_from_the_leaving_atom": 92}, {"atoms": "Si2–F12", "group": "F", "length_ang": 1.645, "bond_order": 0.6, "charge": -0.59, "hydrogen_bonds_accepted": 0, "angle_from_the_leaving_atom": 154}], "other_changing_bonds": [{"atoms": "O1–H30", "length_ang": 1.219, "bond_order": 0.4}, {"atoms": "Si10–H30", "length_ang": 1.867, "bond_order": 0.51}, {"atoms": "F11–H32", "length_ang": 1.074, "bond_order": 0.48}, {"atoms": "O13–H32", "length_ang": 1.297, "bond_order": 0.35}]}, {"point": "the products' complex", "molecules": "Si₉H₁₅OF + F⁻ + 3 H₂O", "free_energy_at_25_C_kJ_per_mol": {"ωB97M-V": -63.9, "PBE0-D3(BJ)": -40.6, "r²SCAN-D4": -61.9, "LC-ωPBE-D3(BJ)": -45.5, "ωB97M-V in C-PCM": -62.6}, "energy_without_thermal_terms_by_ωB97M-V_kJ_per_mol": -136.1, "centre": "Si2", "centre's_charge": 1.14, "centre's_neighbours": [{"atoms": "Si2–Si10", "group": "SiH₃(Si), which leaves", "length_ang": 4.253, "bond_order": 0, "charge": 0.41}, {"atoms": "Si2–O1", "group": "OH", "length_ang": 1.625, "bond_order": 0.85, "charge": -0.93, "hydrogen_bonds_accepted": 0}, {"atoms": "Si2–Si3", "group": "SiH₂(Si)", "length_ang": 2.377, "bond_order": 0.91, "charge": 0.13}, {"atoms": "Si2–Si6", "group": "SiH(Si)(Si)", "length_ang": 2.356, "bond_order": 0.93, "charge": -0.02}, {"atoms": "Si2–F12", "group": "F", "length_ang": 1.651, "bond_order": 0.58, "charge": -0.58, "hydrogen_bonds_accepted": 0}]}], "barrier": {"at_25_C_kJ_per_mol": {"ωB97M-V": 66.6, "PBE0-D3(BJ)": 69.3, "r²SCAN-D4": 63.2, "LC-ωPBE-D3(BJ)": 91.3, "ωB97M-V in C-PCM": 61.2}, "range_over_the_methods_kJ_per_mol": 30.1, "that_range_as_percent_of_ωB97M-V's_barrier": 45, "by_ωB97M-V_it_runs": "from the separate reactants to saddle 3", "its_parts_by_ωB97M-V_kJ_per_mol": {"energy_in_a_vacuum": -92.6, "the_continuum": 100.2, "zero_point_energy": -5.2, "thermal_enthalpy": -5.4, "minus_T_times_entropy": 69.6}, "the_same_rise_by_the_structures'_B3LYP-D4_kJ_per_mol": 71.5}, "rates": [{"celsius": 25, "barrier_by_ωB97M-V_kJ_per_mol": 66.6, "log10_of_the_rate_per_second_with_1_mol_per_L_of_etchant": {"ωB97M-V": 1.1, "PBE0-D3(BJ)": 0.6, "r²SCAN-D4": 1.7, "LC-ωPBE-D3(BJ)": -3.2, "ωB97M-V in C-PCM": 2.1}, "log10_of_the_dilute_rate_constant_from_the_separate_reactants_by_ωB97M-V_L_per_mol_s": 1.1}, {"celsius": 80, "barrier_by_ωB97M-V_kJ_per_mol": 79.2, "log10_of_the_rate_per_second_with_1_mol_per_L_of_etchant": {"ωB97M-V": 1.1, "PBE0-D3(BJ)": 0.8, "r²SCAN-D4": 1.7, "LC-ωPBE-D3(BJ)": -2.5, "ωB97M-V in C-PCM": 1.9}}], "net_reaction": {"about": "That bond's reaction with the neutral reagent, between separate molecules in the continuum with no explicit water, each at 1 mol/L but for water, which is pure. Against eight measured equilibria, ωB97M-V's net reactions are 28 kJ/mol (109%) too favourable for the four in which HF replaces a borate's OH, and 6 (47%) off on average for the rest. Against the NBS tables (Wagman et al., J. Phys. Chem. Ref. Data 11, Suppl. 2, 1982), ωB97M-V in SMD hydrates a lone HF 14 kJ/mol (43%) too weakly, and a water 4 kJ/mol (16%) too strongly, which by itself makes the side with HF too high.", "smiles": "F + O[Si]12[SiH2][SiH]3[SiH2][SiH]([SiH2][SiH]1[SiH2]3)[SiH2]2 >> O[Si]1(F)[SiH2][SiH]2[SiH2][SiH]([SiH3])[SiH2][SiH]1[SiH2]2", "free_energy_at_25_C_kJ_per_mol": {"ωB97M-V": -105.1, "PBE0-D3(BJ)": -81.9, "r²SCAN-D4": -100.0, "LC-ωPBE-D3(BJ)": -91.3, "CCSD(T)": -94.1, "ωB97M-V in C-PCM": -105.2}, "energy_without_thermal_terms_by_ωB97M-V_kJ_per_mol": -137.9}, "other_saddles_or_held_points": {"about": "These are the structures' own B3LYP-D4 energies, with no thermal terms, above the reactants' complex. None is on the paths above.", "list": [{"between": ["the products' complex", "intermediate 1"], "is_a_saddle": true, "energy_kJ_per_mol": 71.7, "changing_bonds_ang": ["O–H 1.50", "Si–Si 3.45", "Si–H 2.41", "F–H 0.98"]}]}, "starts_in_the_search": 8776, "series": ["A bond under the dimer of a nine-atom cage cut from Si(100) and capped with H, in which what changes is the centre's groups", "Si–Si bonds of a centre with OH in cages cut from silicon, in which what changes is the site", "Si(OH)–Si under the dimer of a nine-atom cage cut from Si(100) and capped with H with each etchant"], "structures_ang": {"the separate cluster": ["O 1.632 2.404 2.066", "Si 0.720 1.364 1.121", "Si -0.657 0.031 2.483", "Si -0.992 -1.826 1.080", "Si -2.160 -1.159 -0.849", "Si -1.082 0.624 -1.941", "Si 1.153 0.042 -2.372", "Si 1.981 -0.185 -0.182", "Si 1.240 -2.302 0.526", "Si -0.736 2.389 -0.426", "H 2.243 3.008 1.614", "H 0.052 -0.396 3.721", "H -1.915 0.724 2.873", "H -1.702 -2.949 1.753", "H -3.542 -0.747 -0.473", "H -2.273 -2.315 -1.782", "H -1.847 1.025 -3.154", "H 1.828 1.151 -3.103", "H 1.306 -1.205 -3.169", "H 3.453 0.009 -0.069", "H 1.387 -3.340 -0.531", "H 1.971 -2.763 1.740", "H -0.075 3.524 -1.130", "H -1.987 2.892 0.205"], "the reactants' complex": ["O -1.632 0.342 -0.985", "Si -0.218 -0.318 -0.406", "Si 0.136 -0.120 1.918", "Si 1.642 -1.888 2.289", "Si 0.481 -3.633 1.230", "Si 0.020 -2.648 -0.854", "Si 2.032 -2.835 -2.059", "Si 3.264 -1.057 -1.144", "Si 3.650 -1.471 1.138", "Si 1.687 0.669 -1.380", "F -0.700 3.855 0.655", "F -2.090 2.830 2.151", "O -4.269 3.041 -1.294", "O -1.545 3.039 -1.764", "O -3.530 1.171 0.639", "H -2.363 0.580 -0.333", "H -1.110 -0.365 2.697", "H 0.689 1.204 2.307", "H 1.920 -2.137 3.731", "H -0.768 -3.934 1.985", "H 1.266 -4.892 1.108", "H -1.155 -3.238 -1.554", "H 1.824 -2.605 -3.516", "H 2.679 -4.165 -1.887", "H 4.550 -0.790 -1.848", "H 4.560 -2.643 1.283", "H 4.334 -0.295 1.746", "H 2.084 1.938 -0.711", "H 1.477 0.951 -2.828", "H -1.383 3.345 1.408", "H -3.310 3.159 -1.513", "H -4.554 3.895 -0.938", "H -1.517 2.067 -1.636", "H -1.195 3.390 -0.912", "H -3.934 1.815 0.011", "H -3.023 1.744 1.265"], "saddle 1": ["O 0.779 1.638 -1.253", "Si 0.193 0.243 -0.515", "Si 0.494 -1.268 -2.374", "Si -1.036 -3.005 -1.952", "Si -2.952 -1.688 -1.621", "Si -2.113 -0.101 -0.101", "Si -2.119 -1.211 1.971", "Si -0.184 -2.528 1.796", "Si -0.526 -4.087 0.070", "Si 1.443 -1.001 1.047", "F 1.189 5.083 1.339", "F -0.111 1.518 1.206", "O 3.328 2.210 -0.350", "O -0.178 4.148 -0.766", "O 1.877 2.891 1.822", "H 0.413 2.509 -0.952", "H 1.875 -1.808 -2.570", "H 0.097 -0.690 -3.699", "H -1.191 -4.018 -3.038", "H -4.128 -2.436 -1.093", "H -3.362 -1.069 -2.915", "H -2.911 1.158 -0.076", "H -3.340 -2.041 2.182", "H -2.017 -0.268 3.120", "H 0.176 -3.241 3.057", "H 0.707 -4.911 -0.098", "H -1.626 -5.026 0.438", "H 2.567 -1.756 0.417", "H 2.019 -0.243 2.191", "H 1.055 2.314 1.615", "H 3.851 1.396 -0.285", "H 2.494 1.946 -0.809", "H 0.273 4.563 0.009", "H -1.116 4.120 -0.524", "H 1.549 4.018 1.599", "H 2.530 2.641 1.112"], "intermediate 1": ["O -0.680 0.875 -2.156", "Si 0.372 0.181 -0.993", "Si 2.504 -0.744 -1.430", "Si 3.082 -1.657 0.665", "Si 2.278 -0.031 2.154", "Si 0.083 0.296 1.376", "Si -1.117 -1.545 2.201", "Si -0.437 -3.208 0.694", "Si 1.849 -3.625 1.013", "Si -0.768 -1.985 -1.287", "F -0.996 4.578 -2.869", "F 1.158 1.863 -0.853", "O -0.430 3.985 -0.589", "O -3.271 1.109 -1.276", "O -2.721 3.072 0.534", "H -0.467 1.798 -2.372", "H 2.489 -1.820 -2.464", "H 3.562 0.228 -1.837", "H 4.541 -1.935 0.816", "H 3.084 1.218 2.023", "H 2.362 -0.463 3.580", "H -0.454 1.599 1.866", "H -2.592 -1.343 2.089", "H -0.821 -1.833 3.634", "H -1.208 -4.479 0.837", "H 2.108 -4.150 2.386", "H 2.309 -4.675 0.057", "H -0.358 -2.807 -2.472", "H -2.262 -1.875 -1.410", "H -0.762 4.323 -1.913", "H 0.191 3.218 -0.621", "H -1.253 3.645 -0.144", "H -3.538 0.247 -0.922", "H -2.364 0.961 -1.641", "H -2.506 2.662 1.385", "H -2.968 2.316 -0.059"], "saddle 2": ["O 2.079 1.165 0.746", "Si 1.095 -0.041 1.359", "Si 1.949 -2.232 1.561", "Si 0.057 -3.573 1.137", "Si -1.701 -2.203 1.883", "Si -1.204 -0.166 0.812", "Si -1.774 -0.453 -1.443", "Si -0.222 -1.947 -2.360", "Si -0.318 -3.951 -1.148", "Si 1.814 -0.856 -1.900", "F 1.073 4.362 -1.491", "F 1.010 0.515 2.919", "O 1.418 3.799 0.805", "O -1.613 3.742 -1.232", "O -1.193 3.882 1.492", "H 1.688 2.846 0.828", "H 3.123 -2.549 0.711", "H 2.355 -2.461 2.983", "H 0.137 -4.862 1.885", "H -3.036 -2.742 1.502", "H -1.674 -2.050 3.365", "H -1.935 0.970 1.449", "H -3.210 -0.854 -1.517", "H -1.672 0.865 -2.143", "H -0.649 -2.270 -3.762", "H 0.716 -4.897 -1.662", "H -1.631 -4.650 -1.277", "H 1.852 0.043 -3.126", "H 2.807 -1.912 -2.353", "H 2.310 0.915 -0.178", "H 0.494 3.817 1.177", "H 1.258 4.119 -0.486", "H -0.683 3.945 -1.467", "H -1.756 2.837 -1.552", "H -1.492 3.072 1.933", "H -1.471 3.778 0.549"], "intermediate 2": ["O 0.888 0.946 2.015", "Si -0.288 -0.177 2.317", "Si 0.556 -2.361 2.704", "Si -0.603 -3.688 1.146", "Si -2.671 -2.580 0.966", "Si -1.990 -0.347 0.687", "Si -1.093 -0.182 -1.480", "Si 0.886 -1.431 -1.699", "Si 0.433 -3.615 -0.959", "Si 2.557 -0.329 -0.429", "F -1.628 3.771 -0.089", "F -0.973 0.373 3.701", "O 0.495 3.420 0.944", "O 1.951 3.322 -1.324", "O -0.437 3.927 -2.597", "H 0.572 2.537 1.384", "H 2.034 -2.436 2.567", "H 0.190 -2.770 4.090", "H -0.744 -5.094 1.624", "H -3.474 -3.074 -0.186", "H -3.483 -2.754 2.203", "H -3.083 0.639 0.923", "H -2.166 -0.606 -2.428", "H -0.813 1.252 -1.765", "H 1.096 -1.583 -3.179", "H 1.698 -4.405 -0.888", "H -0.461 -4.337 -1.913", "H 2.921 0.670 -1.527", "H 3.700 -1.303 -0.656", "H 1.570 0.603 1.335", "H 1.116 3.374 0.165", "H -0.716 3.593 0.398", "H 2.217 2.398 -1.483", "H 1.166 3.481 -1.901", "H -0.452 4.849 -2.894", "H -0.972 3.916 -1.776"], "saddle 3": ["O 0.914 0.917 1.899", "Si -0.296 -0.101 2.273", "Si 0.464 -2.315 2.698", "Si -0.679 -3.638 1.127", "Si -2.728 -2.505 0.900", "Si -2.014 -0.280 0.647", "Si -1.106 -0.144 -1.518", "Si 0.874 -1.399 -1.699", "Si 0.427 -3.579 -0.943", "Si 2.524 -0.259 -0.440", "F -1.503 3.815 0.090", "F -0.990 0.459 3.656", "O 0.635 3.389 1.019", "O 2.008 3.453 -1.314", "O -0.455 4.032 -2.445", "H 0.704 2.455 1.381", "H 1.943 -2.429 2.571", "H 0.084 -2.726 4.081", "H -0.843 -5.047 1.587", "H -3.516 -2.990 -0.266", "H -3.563 -2.678 2.122", "H -3.111 0.711 0.843", "H -2.152 -0.602 -2.480", "H -0.818 1.280 -1.844", "H 1.157 -1.543 -3.164", "H 1.699 -4.351 -0.828", "H -0.424 -4.302 -1.933", "H 2.995 0.734 -1.486", "H 3.681 -1.228 -0.409", "H 1.663 0.465 1.050", "H 1.232 3.406 0.222", "H -0.551 3.602 0.541", "H 2.292 2.545 -1.513", "H 1.186 3.598 -1.843", "H -0.793 3.301 -2.985", "H -0.942 3.956 -1.595"], "the products' complex": ["O -0.629 1.885 -0.307", "Si -1.306 0.699 0.574", "Si 0.171 -0.912 1.509", "Si -0.432 -2.906 0.410", "Si -2.747 -2.659 0.067", "Si -2.882 -0.457 -0.741", "Si -2.041 -0.428 -2.930", "Si 0.195 -1.149 -3.012", "Si 0.558 -3.074 -1.712", "Si 1.752 0.492 -2.375", "F 1.088 3.316 0.772", "F -2.074 1.392 1.862", "O -0.053 3.280 3.144", "O 3.198 1.952 1.455", "O 2.038 1.597 4.009", "H 0.364 3.351 2.244", "H 1.610 -0.584 1.356", "H -0.139 -1.057 2.958", "H -0.097 -4.114 1.215", "H -3.285 -3.650 -0.903", "H -3.496 -2.798 1.347", "H -4.245 0.138 -0.671", "H -2.855 -1.333 -3.788", "H -2.136 0.945 -3.498", "H 0.496 -1.491 -4.434", "H 2.025 -3.296 -1.578", "H -0.016 -4.260 -2.408", "H 1.337 1.853 -2.798", "H 3.043 0.169 -3.042", "H 0.108 2.468 0.103", "H -0.872 2.782 2.993", "H 2.405 2.469 1.144", "H 1.983 0.477 -0.912", "H 3.153 1.118 0.964", "H 1.247 2.150 3.824", "H 2.532 1.636 3.160"]}, "run_times": ["search by a learned potential (OrbMol-v2) plus a model of solvation (36 atoms): 939 s on 32 vCPUs (AMD EPYC).", "convergence of saddles, with the descents to their ends, by B3LYP-D4 in C-PCM water, in PySCF, 4 runs (36 atoms): 1,411 to 2,537 s each on 16 vCPUs (AMD EPYC, Intel Xeon).", "relaxation of the lowest candidates by B3LYP-D4 in C-PCM water, in PySCF, 7 runs (24 to 36 atoms): 114 to 1,376 s each on 16 vCPUs (AMD EPYC, Intel Xeon).", "vibrations by B3LYP-D4 in C-PCM water, in PySCF, 16 runs (24 to 36 atoms): 649 to 1,625 s each on 32 vCPUs (AMD EPYC, Intel Xeon).", "def2-TZVPD single points in PySCF, in four functionals in SMD water, and in ωB97M-V also in C-PCM and a vacuum, 9 runs (26 to 36 atoms): 496 to 1,997 s each on 8 vCPUs (AMD EPYC, Intel Xeon).", "search by a learned potential (OrbMol-v2) plus a model of solvation, 3 runs (12 to 26 atoms): 40 to 572 s each on 16 vCPUs (AMD EPYC).", "relaxation of the lowest candidates by B3LYP-D4 in C-PCM water, in PySCF, 2 runs (2 to 12 atoms): 12 to 105 s each on 4 vCPUs (AMD EPYC).", "vibrations by B3LYP-D4 in C-PCM water, in PySCF, 2 runs (2 to 12 atoms): 7 to 189 s each on 4 vCPUs (AMD EPYC).", "search by a learned potential (OrbMol-v2) plus a model of solvation (2 atoms): 11 s on 4 vCPUs (AMD EPYC).", "def2-TZVPD single points in PySCF, in four functionals in SMD water, and in ωB97M-V also in C-PCM and a vacuum, 3 runs (2 to 24 atoms): 11 to 795 s each on 4 vCPUs (AMD EPYC, Intel Xeon)."]}